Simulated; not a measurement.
{"formula": "SrAu4In", "space_group": "F-43m", "property": "optical response and colour of a metal", "method": {"name": "r²SCAN", "program": "dft", "known_error": "In our tests on 21 metals, its reflectance near 633 nm missed the measured one by 4 percentage points in the median, but by 19 to 28 in copper, TiN and AuAl₂, and in an earlier test by 38 in VN."}, "notes": ["The spectrum is that of independent particles, without local fields or spin–orbit coupling. The free electrons' damping isn't calculated, but taken as 0.1 eV. The transitions between bands are smeared by 0.1 eV, and their lifetimes, which would smooth peaks and dips, are left out.", "A reflectance is a flat surface's at normal incidence, and the colour is that of its mirror reflection in daylight. They and ε are means over polarisations. The film is free-standing and has that mean ε, and the sunlight is AM1.5G. The sphere is far smaller than the wavelength, and a value for a range is a mean over photon energy. The dip is the lowest clear local minimum from 390 to 750 nm, and its place is only rough.", "r²SCAN puts the filled d bands of Au too high, so any transitions from them begin too low, in a true metal by some tenths of an eV.", "The lowest plasmon is taken as the first energy at which ε₁ rises through zero with an ε₂ under 2, or under 5 if that zero is sharp. The strongest peak of energy loss can lie far higher. Over 8 eV ε₁ often grazes zero, so the plasmon can be many eV wide, and another zero could have counted. Its energy hasn't been tested against measurement."], "structure": {"cell": {"a": 7.999}, "sites": [["Sr", "4a", 0, 0, 0], ["Au", "16e", 0.6246, 0.6246, 0.6246], ["In", "4c", 0.25, 0.25, 0.25]], "relaxed_in": "r²SCAN", "starting_structure": "a calculated one from the Alexandria database"}, "values": {"unscreened_plasma_energy_of_free_electrons_eV": 4.8, "lowest_plasmon_eV": 9.25, "interband_onset_eV": null, "reflectance_percent": {"450 nm": 51, "550 nm": 64, "633 nm": 67, "650 nm": 68}, "permittivity_at_633_nm": {"ε1": -12, "ε2": 18}, "dip_in_reflectance": {"wavelength_nm": 390, "reflectance_percent": 39}, "interband_ε2": {"0.5 eV": 18, "0.75 eV": 30, "1 eV": 51, "1.25 eV": 36, "1.5 eV": 28, "2 eV": 17, "3 eV": 8.1, "5 eV": 4.3}, "plasmonic_quality_−ε1/ε2_at_633_nm": 0.66, "colour_CIELAB": {"L*": 83, "a*": 1, "b*": 12, "C*": 12}, "sunlight_absorbed_by_an_opaque_piece_percent": 36, "daylight_through_a_10_nm_film_percent": 31, "absorption_of_a_small_sphere_in_water_um2_per_um3": {"400 to 700 nm": 22, "700 to 1350 nm": 4.1}, "mean_interband_ε2_from_800_to_2500_nm": 34}, "ground_state": {"method": "r²SCAN", "program": "dft", "energy_above_hull_meV_per_atom": 91, "magnetic_order": "none"}, "notes_on_the_results": {"notes": ["The mean ε₁ first rises through zero at 0.75 eV, but with an ε₂ of 36 that is too damped to count as a plasmon. The lowest zero that is sharp, or has little loss, is the plasmon at 9.25 eV.", "Up to 8 eV, the mean ε₂ of the transitions between bands has local peaks of 52 at 1.0 eV and 13 at 3.5 eV. It is already over 1 at 0.3 eV, the lowest energy that is looked at, so no onset is given. A clear window, in which it stays under 1 just above the plasmon, is looked for only where the plasmon lies under 5 eV.", "Between 0.5 and 5 eV, a small sphere of it in water absorbs with its most prominent peak at 4.55 eV, where its cross-section for each volume is 118 μm² per μm³ and ε is −2.5 + 3.9i. The sphere's plasmon needs ε₁ near −3.5 and a small ε₂."]}, "run_times": {"this_property": ["r²SCAN single point with independent-particle optics (6 atoms, 8×8×8 k-mesh, 92 bands, k·p interpolation between the k-points): 43 s on 4 vCPUs (AMD EPYC)."]}}